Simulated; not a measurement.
{"formula": "Sr2CaAg2Al7", "space_group": "R-3m", "property": "surface energy and work function", "of": {"face": "(0 0 0 1)", "terminations": ["Al, with Sr at 0.64 Å beneath it as cut", "Sr, with 3 Al at 1.74 Å beneath it as cut"]}, "method": {"name": "r²SCAN on a slab", "program": "dft", "known_error": "In our r²SCAN tests, work functions were 0.2 eV too low on average and up to 0.7 (37 faces of 16 crystals), and five elements' mean surface energies within 21% of measurement; compounds' are untested."}, "notes": ["The surface stress is rough: in our test on one face of a metal, it went from 0.8 to 1.9 N/m with the mesh and the thickness.", "The cut breaks 31.9 Sr–Al (3.36 to 3.43 Å), 10.6 Al–Al (2.91 Å) and 10.6 Sr–Sr (3.54 Å) bonds per nm², for the two new faces together.", "The slab's two sides differ, so its energy and stress are their means, and any pair of numbers is in the order of the terminations.", "The slab is bare and stoichiometric. A learned potential (PET-OMat) chose its cut and starting positions, from which r²SCAN relaxed it, with its middle held. A reconstruction may have been missed, and no other thickness was tried."], "structure": {"cell": {"a": 5.71, "c": 27.244}, "sites": [["Sr", "6c", 0, 0, 0.1432], ["Ca", "3a", 0, 0, 0], ["Ag", "6c", 0, 0, 0.3356], ["Al", "3b", 0, 0, 0.5], ["Al", "18h", 0.1644, 0.8356, 0.2539]], "relaxed_in": "r²SCAN", "starting_structure": "a calculated one from the Open Quantum Materials Database", "slab": {"atoms": 24, "thickness_A": 18.2, "surface_cell": {"a": 5.71, "b": 5.71, "gamma": 120.0}}}, "values": {"mean_surface_energy_J_per_m2": 0.82, "work_function_eV": [3.28, 1.77], "mean_tensile_surface_stress_averaged_over_directions_N_per_m": 1.8, "outer_atoms_move_out_from_slab_middle_A": [{"Al": -0.33}, {"Sr": 0.1}]}, "ground_state": {"method": "r²SCAN", "program": "dft", "energy_above_hull_meV_per_atom": 38, "magnetic_order": "none"}, "notes_on_the_results": {"notes": ["Another cut of this face gives 0.76 J/m²."]}, "run_times": {"this_property": ["The learned potential PET-OMat, first guess at the structure, which DFT may not use (12 atoms): 11 s on 4 vCPUs (AMD EPYC).", "The learned potential PET-OMat, screening and relaxations of candidate slabs, 3 runs (at most 112 atoms): from 49 s (1 face) to 2.6 min (12 faces) on 16 vCPUs, summing to 5.0 min.", "r²SCAN relaxation in a fixed cell, 5 runs (cell with vacuum): from 32 s (24 atoms, 49 k-points, 4 steps) to 2.4 min (72 atoms, 16 k-points, 5 steps) on 16 vCPUs (Intel Xeon), summing to 7.5 min.", "r²SCAN single point, 10 runs: from 18 s (12 atoms, 840 k-points) to 3.3 min (72 atoms, 30 k-points, cell with vacuum) on 16 vCPUs, summing to 14 min.", "Together these used 7.1 vCPU-hours.", "These runs were for 5 cuts of its faces together."]}}